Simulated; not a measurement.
{"formula": "LaScIn", "space_group": "P4/nmm", "property": "a calculation that gave no result", "of": {"calculation": "magnetocrystalline anisotropy", "settings": {"functional": "r2SCAN", "self-consistent": false}}, "method": {"name": "magnetocrystalline anisotropy, for the crystal as relaxed in r²SCAN", "program": "dft"}, "notes": ["The remaining notes are on the crystal's structure and ground state.", "r²SCAN can give a metal moments that are too large, or that the real one lacks, and can choose the wrong order."], "structure": {"origin_choice": 2, "cell": {"a": 3.673, "c": 12.852}, "sites": [["La", "2c", 0.25, 0.25, 0.13], ["Sc", "2c", 0.25, 0.25, 0.4276], ["In", "2c", 0.25, 0.25, 0.6961]], "relaxed_in": "r²SCAN", "starting_structure": "a calculated one from the Alexandria database"}, "ground_state": {"method": "r²SCAN", "program": "dft", "energy_above_hull_meV_per_atom": 104, "magnetic_order": "antiferromagnetic"}, "notes_on_the_results": {"notes": ["The anisotropy is not settled, since the spins' response to spin–orbit coupling could not be solved."]}, "run_times": {"this_calculation": ["r²SCAN single point with force-theorem magnetic anisotropy, stopped by an error (12 atoms, 98 k-points, spin-polarised): 77 s on 16 vCPUs (Intel Xeon)."]}}